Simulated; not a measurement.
{"material": "Zn(0001) on ZrO₂(−111) (baddeleyite structure)", "family": "metal films on oxides and halides", "design": {"metal": "Zn(0001)", "substrate": "ZrO2(-111)"}, "interface": "Zn(0001) on ZrO₂(−111) (baddeleyite structure)", "metal_structure": "hcp", "model": "A clean film on a clean face, at 0 K. It is strained to a common cell with at least six of its atoms to a layer, and never to a smaller one or a multiple of that, even where the two lattices match, so it usually meets the face at many different sites. The work of adhesion is the work to part them, or twice the metal's surface energy if that is less. The contact angle follows from it by the Young–Dupré equation.", "method": "r²SCAN+rVV10 with PAW at 450 eV, in the DFT code. The learned potential PET-MAD searched for the face's reconstruction and the film's placing, and DFT relaxed the lowest that it found, with the ceramic's lower half held and the film's outer layers rigid. There is no dipole correction. Each material's crystal and surface energy, and an insulator's band edges, were calculated once beforehand, and aren't among this design's timed runs.", "check_against_measurements": {"summary": "The work of adhesion was compared with published wetting, mostly read at second hand (Harding 1970, Ogino 1973, Li 1992, Gladkikh 2015, and others). Nearly all is of liquid drops, whose works were divided by 0.78, the median ratio of the liquids' measured tensions to the calculated surface energies. On 46 pairs, changes were 0.73 J/m² off, against 0.84 for predicting none, but changes of substrate alone were no better than predicting none, and Fe, Co and Ni on silica came out about 1 J/m² too low. So the least change is supported only for a change of metal. A single contact angle, fitted to all pairs, does better, at 0.60. Pairs that reacted in the laboratory were left out, though some are allowed here, such as Ti on MgO. The angle was not scored, and the height and the barrier are unchecked. Three pairs that were found later, on Y₂O₃ and BaTiO₃, were missed by 0.4 to 0.6 J/m², and leave those figures nearly as they are. Only 16 of the listed crystals were compared, so the rest are unchecked, as are films of Sb, Bi and compounds.", "properties": {"work of adhesion": {"bar": "missed, with an error in a change of 0.73 J/m² where at most 0.45 was allowed, and 73% of signs right where 80% were needed", "least_change_taken_as_resolved": "0.8 J/m²"}}, "failed": {"a work of adhesion's change between two substrates": "an error in a change of 0.68 J/m², against a bar of 0.45 and 0.60 for predicting no change"}}, "work_of_adhesion_J_per_m2": 0.63, "work_to_part_J_per_m2": 0.63, "work_to_part_before_sides_relax_J_per_m2": 0.8, "work_to_part_by_PET_MAD_J_per_m2": 0.39, "given_back_as_sides_relax_J_per_m2": {"film": 0.08, "ceramic": 0.09}, "contact_angle_degrees": 84, "metal_surface_energy_J_per_m2": 0.58, "ceramic_surface_energy_mean_of_both_faces_J_per_m2": 1.38, "first_layer_above_highest_ceramic_atom_angstrom": 2.26, "first_layer_to_nearest_ceramic_atom": {"Zn–O": {"least_angstrom": 2.03, "mean_angstrom": 3.01, "film_atoms": 15, "film_atoms_near_the_least": 3, "near_means_within_angstrom": 0.35}, "Zn–Zr": {"least_angstrom": 3.19, "mean_angstrom": 3.68, "film_atoms": 15, "film_atoms_near_the_least": 5, "near_means_within_angstrom": 0.35}}, "in_the_top_angstrom_of_a_cell_of_the_bare_face": "4 O and 1 Zr", "area_angstrom2": 88.7, "film_principal_strains": [0.0523, -0.0529], "angle_as_laid_between_film_shortest_in_plane_bond_and_face_shortest_repeat_degrees": 0.0, "k_mesh": [4, 2, 1], "electron_barrier_with_HSE06_edges_eV": 1.28, "ceramic_HSE06_gap_on_its_mesh_eV": 5.23, "barrier_range_over_the_middle_atoms_eV": 0.77, "barrier_definition": "The bulk's HSE06 conduction edge, lined up on the electrostatic potential at the slab's middle atoms, less the slab's r²SCAN+rVV10 Fermi level. The range is the span of those atoms' line-ups. That span is between single sites of a thin, relaxed slab, and isn't the mean's error. In 173 test designs the innermost atoms alone moved the mean by at most about 0.25 eV.", "bulk_HSE06_and_r2SCAN_edges_seconds_on_16_CPUs": 103, "crystals": ["ZrO₂ is indexed in P21/c, with a = 5.131 Å, b = 5.232 Å, c = 5.290 Å, β = 99.2°, as DFT relaxed it."], "structure_relaxed_by_PET_MAD": {"cell_angstrom": [[-3.5, 6.566, 0.0], [-10.009, -6.566, 0.0], [0.0, 0.0, 29.427]], "elements": ["O", "O", "O", "O", "O", "O", "Zr", "Zr", "O", "O", "Zr", "Zr", "Zr", "Zr", "O", "O", "Zr", "Zr", "O", "O", "O", "O", "O", "O", "O", "O", "O", "O", "O", "O", "Zr", "Zr", "O", "O", "Zr", "Zr", "Zr", "Zr", "O", "O", "Zr", "Zr", "O", "O", "O", "O", "O", "O", "O", "O", "O", "O", "O", "O", "Zr", "Zr", "O", "O", "Zr", "Zr", "Zr", "Zr", "O", "O", "Zr", "Zr", "O", "O", "O", "O", "O", "O", "Zn", "Zn", "Zn", "Zn", "Zn", "Zn", "Zn", "Zn", "Zn", "Zn", "Zn", "Zn", "Zn", "Zn", "Zn", "Zn", "Zn", "Zn", "Zn", "Zn", "Zn", "Zn", "Zn", "Zn", "Zn", "Zn", "Zn", "Zn", "Zn", "Zn", "Zn", "Zn", "Zn", "Zn", "Zn", "Zn", "Zn", "Zn", "Zn", "Zn", "Zn", "Zn", "Zn", "Zn", "Zn", "Zn", "Zn", "Zn", "Zn", "Zn", "Zn", "Zn", "Zn", "Zn", "Zn", "Zn", "Zn", "Zn", "Zn", "Zn"], "positions_angstrom": [[-5.027, 1.572, 5.5], [-8.282, -4.994, 5.5], [-2.052, 2.448, 5.938], [-8.807, 2.448, 5.938], [-3.531, 5.801, 6.017], [-6.785, -0.765, 6.017], [-10.053, -5.068, 6.373], [-6.798, 1.498, 6.373], [-9.896, -2.932, 6.358], [-6.641, 3.634, 6.358], [-11.909, -2.158, 6.643], [-5.154, -2.158, 6.643], [-8.573, -1.451, 6.913], [-5.319, 5.115, 6.913], [-10.539, -0.566, 6.698], [-3.784, -0.566, 6.698], [-3.656, 1.501, 6.938], [-10.41, 1.501, 6.938], [-3.859, 3.671, 7.44], [-7.114, -2.895, 7.44], [-1.655, 0.525, 7.634], [-8.41, 0.525, 7.634], [-5.624, 1.45, 7.989], [-8.879, -5.116, 7.989], [-11.662, -2.476, 8.623], [-4.908, -2.476, 8.623], [-8.859, -1.76, 9.0], [-5.605, 4.805, 9.0], [-3.384, 1.708, 9.226], [-10.139, 1.708, 9.226], [-3.63, 3.917, 9.546], [-6.884, -2.649, 9.546], [-3.412, 5.962, 9.634], [-6.666, -0.604, 9.634], [-1.88, 0.29, 9.808], [-8.634, 0.29, 9.808], [-5.365, 0.954, 9.969], [-8.62, -5.611, 9.969], [-10.577, -4.699, 10.152], [-7.328, 1.863, 10.16], [-10.385, -2.668, 10.23], [-7.132, 3.904, 10.234], [-10.588, -0.459, 10.575], [-3.836, -0.459, 10.582], [-5.134, 3.002, 10.811], [-8.383, -3.561, 10.806], [-2.335, 3.74, 11.184], [-5.584, -2.817, 11.182], [-8.365, -0.177, 11.841], [-1.616, -0.135, 11.836], [-5.592, 0.711, 12.17], [-12.351, 0.717, 12.167], [-10.134, -2.42, 12.365], [-6.87, 4.164, 12.376], [-10.391, -0.235, 12.749], [-3.626, -0.229, 12.775], [-3.471, 1.822, 13.1], [-10.206, 1.819, 13.046], [-5.429, 2.707, 12.883], [-8.647, -3.837, 12.874], [-2.101, 3.414, 13.162], [-5.331, -3.153, 13.157], [-4.106, 4.213, 13.403], [-7.36, -2.355, 13.433], [-7.181, -0.236, 13.449], [-0.395, -0.264, 13.44], [-10.47, -4.553, 13.801], [-7.253, 1.992, 13.732], [-11.928, -1.183, 13.825], [-5.184, -1.174, 13.829], [-9.061, -0.35, 14.312], [-2.253, -0.33, 14.302], [-1.943, -0.244, 16.256], [-3.007, 2.012, 16.677], [-4.527, -0.213, 16.879], [-6.084, -2.418, 16.706], [-4.175, 4.199, 16.76], [-5.658, 1.99, 16.683], [-7.178, -0.216, 16.962], [-8.807, -2.469, 16.863], [-10.261, -4.527, 15.943], [-6.868, 4.15, 16.903], [-8.368, 1.986, 16.734], [-9.747, -0.194, 16.157], [-11.451, -2.428, 16.712], [-11.075, 1.878, 16.761], [-12.756, -0.162, 16.701], [-1.599, 1.242, 18.73], [-2.799, 3.43, 19.16], [-4.321, 1.266, 19.222], [-5.898, -0.94, 19.233], [-3.978, 5.65, 19.236], [-5.507, 3.444, 19.182], [-7.07, 1.262, 19.17], [-8.642, -0.95, 19.169], [-10.182, -3.131, 19.251], [-3.153, -0.914, 19.208], [-8.264, 3.429, 19.224], [-9.789, 1.239, 19.226], [-11.27, -0.9, 18.819], [-7.479, -3.158, 19.116], [-12.502, 1.242, 19.153], [-1.71, -0.18, 21.557], [-2.877, 2.008, 21.557], [-4.412, -0.18, 21.557], [-5.947, -2.369, 21.557], [-4.044, 4.197, 21.557], [-5.579, 2.008, 21.557], [-7.114, -0.18, 21.557], [-8.649, -2.369, 21.557], [-10.184, -4.557, 21.557], [-6.745, 4.197, 21.557], [-8.281, 2.008, 21.557], [-9.816, -0.18, 21.557], [-11.351, -2.369, 21.557], [-10.982, 2.008, 21.557], [-12.518, -0.18, 21.557], [-1.587, 1.279, 23.927], [-2.754, 3.467, 23.927], [-4.289, 1.279, 23.927], [-5.824, -0.91, 23.927], [-3.921, 5.656, 23.927], [-5.456, 3.467, 23.927], [-6.991, 1.279, 23.927], [-8.526, -0.91, 23.927], [-10.062, -3.098, 23.927], [-3.123, -0.91, 23.927], [-8.158, 3.467, 23.927], [-9.693, 1.279, 23.927], [-11.228, -0.91, 23.927], [-7.36, -3.098, 23.927], [-12.395, 1.279, 23.927]]}, "structure_relaxed_by_DFT": {"cell_angstrom": [[-3.5, 6.566, 0.0], [-10.009, -6.566, 0.0], [0.0, 0.0, 29.427]], "elements": ["O", "O", "O", "O", "O", "O", "Zr", "Zr", "O", "O", "Zr", "Zr", "Zr", "Zr", "O", "O", "Zr", "Zr", "O", "O", "O", "O", "O", "O", "O", "O", "O", "O", "O", "O", "Zr", "Zr", "O", "O", "Zr", "Zr", "Zr", "Zr", "O", "O", "Zr", "Zr", "O", "O", "O", "O", "O", "O", "O", "O", "O", "O", "O", "O", "Zr", "Zr", "O", "O", "Zr", "Zr", "Zr", "Zr", "O", "O", "Zr", "Zr", "O", "O", "O", "O", "O", "O", "Zn", "Zn", "Zn", "Zn", "Zn", "Zn", "Zn", "Zn", "Zn", "Zn", "Zn", "Zn", "Zn", "Zn", "Zn", "Zn", "Zn", "Zn", "Zn", "Zn", "Zn", "Zn", "Zn", "Zn", "Zn", "Zn", "Zn", "Zn", "Zn", "Zn", "Zn", "Zn", "Zn", "Zn", "Zn", "Zn", "Zn", "Zn", "Zn", "Zn", "Zn", "Zn", "Zn", "Zn", "Zn", "Zn", "Zn", "Zn", "Zn", "Zn", "Zn", "Zn", "Zn", "Zn", "Zn", "Zn", "Zn", "Zn", "Zn", "Zn"], "positions_angstrom": [[-5.027, 1.572, 5.5], [-8.282, -4.994, 5.5], [-2.052, 2.448, 5.938], [-8.807, 2.448, 5.938], [-3.531, 5.801, 6.017], [-6.785, -0.765, 6.017], [-10.053, -5.068, 6.373], [-6.798, 1.498, 6.373], [-9.896, -2.932, 6.358], [-6.641, 3.634, 6.358], [-11.909, -2.158, 6.643], [-5.154, -2.158, 6.643], [-8.573, -1.451, 6.913], [-5.319, 5.115, 6.913], [-10.539, -0.566, 6.698], [-3.784, -0.566, 6.698], [-3.656, 1.501, 6.938], [-10.41, 1.501, 6.938], [-3.859, 3.671, 7.44], [-7.114, -2.895, 7.44], [-1.655, 0.525, 7.634], [-8.41, 0.525, 7.634], [-5.624, 1.45, 7.989], [-8.879, -5.116, 7.989], [-11.662, -2.476, 8.623], [-4.908, -2.476, 8.623], [-8.859, -1.76, 9.0], [-5.605, 4.805, 9.0], [-3.384, 1.708, 9.226], [-10.139, 1.708, 9.226], [-3.63, 3.917, 9.546], [-6.884, -2.649, 9.546], [-3.412, 5.962, 9.634], [-6.666, -0.604, 9.634], [-1.88, 0.29, 9.808], [-8.634, 0.29, 9.808], [-5.365, 0.954, 9.969], [-8.62, -5.611, 9.969], [-10.584, -4.698, 10.116], [-7.332, 1.866, 10.12], [-10.386, -2.671, 10.245], [-7.136, 3.902, 10.25], [-10.601, -0.464, 10.547], [-3.844, -0.462, 10.555], [-5.142, 3.005, 10.791], [-8.391, -3.559, 10.788], [-2.336, 3.729, 11.156], [-5.585, -2.829, 11.155], [-8.374, -0.177, 11.803], [-1.618, -0.158, 11.793], [-5.597, 0.724, 12.144], [-12.361, 0.732, 12.142], [-10.144, -2.439, 12.351], [-6.88, 4.151, 12.362], [-10.382, -0.232, 12.746], [-3.613, -0.232, 12.776], [-3.465, 1.821, 13.046], [-10.215, 1.827, 13.009], [-5.432, 2.703, 12.896], [-8.655, -3.839, 12.899], [-2.1, 3.4, 13.159], [-5.339, -3.158, 13.163], [-4.103, 4.207, 13.369], [-7.359, -2.344, 13.371], [-7.172, -0.234, 13.434], [-0.386, -0.27, 13.401], [-10.498, -4.571, 13.767], [-7.285, 1.979, 13.677], [-11.94, -1.187, 13.771], [-5.19, -1.166, 13.787], [-9.074, -0.355, 14.262], [-2.244, -0.337, 14.252], [-1.84, -0.201, 16.239], [-2.91, 2.013, 16.639], [-4.478, -0.196, 16.687], [-6.015, -2.394, 16.568], [-4.104, 4.198, 16.616], [-5.608, 2.002, 16.58], [-7.142, -0.198, 16.774], [-8.731, -2.455, 16.662], [-10.262, -4.542, 15.942], [-6.806, 4.173, 16.696], [-8.307, 2.007, 16.552], [-9.766, -0.19, 16.172], [-11.386, -2.373, 16.631], [-11.027, 1.943, 16.526], [-12.623, -0.162, 16.576], [-1.623, 1.272, 18.908], [-2.812, 3.461, 18.971], [-4.343, 1.277, 19.005], [-5.887, -0.927, 19.014], [-3.988, 5.66, 18.985], [-5.511, 3.464, 19.009], [-7.068, 1.274, 18.997], [-8.643, -0.931, 18.923], [-10.146, -3.117, 19.009], [-3.158, -0.902, 18.993], [-8.243, 3.447, 19.014], [-9.786, 1.253, 18.947], [-11.314, -0.912, 18.913], [-7.449, -3.128, 18.956], [-12.482, 1.273, 18.953], [-1.767, -0.188, 21.308], [-2.933, 2.001, 21.308], [-4.468, -0.188, 21.308], [-6.004, -2.376, 21.308], [-4.1, 4.189, 21.308], [-5.635, 2.001, 21.308], [-7.17, -0.188, 21.308], [-8.706, -2.376, 21.308], [-10.241, -4.565, 21.308], [-6.802, 4.189, 21.308], [-8.337, 2.001, 21.308], [-9.872, -0.188, 21.308], [-11.407, -2.376, 21.308], [-11.039, 2.001, 21.308], [-12.574, -0.188, 21.308], [-1.644, 1.271, 23.678], [-2.81, 3.46, 23.678], [-4.346, 1.271, 23.678], [-5.881, -0.917, 23.678], [-3.977, 5.648, 23.678], [-5.512, 3.46, 23.678], [-7.047, 1.271, 23.678], [-8.583, -0.917, 23.678], [-10.118, -3.106, 23.678], [-3.179, -0.917, 23.678], [-8.214, 3.46, 23.678], [-9.749, 1.271, 23.678], [-11.284, -0.917, 23.678], [-7.416, -3.106, 23.678], [-12.451, 1.271, 23.678]]}, "run_times": ["search of a film's placings with PET-MAD (132 atoms): 113 s on 16 vCPUs (AMD EPYC).", "r²SCAN+rVV10 relaxation of a slab, 5 runs (60 to 132 atoms): 74 to 481 s each on 16 vCPUs (AMD EPYC, Intel Xeon).", "r²SCAN+rVV10 levels of a slab (132 atoms): 199 s on 16 vCPUs (Intel Xeon)."]}